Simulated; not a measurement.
{"film": "amorphous In–Si oxide (In:Si = 5:1)", "defect": "one added H", "series": "Added H atoms in amorphous In–Si oxide (In:Si = 5:1), from site to site", "method": "Plane-wave PAW DFT in our DFT code, at the one k-point (¼, ¼, ¼) and at the film's own fixed lattice. r²SCAN found the structures, with the middle of a smooth cutoff at 330 eV in the searches and then at 540 eV. HSE06, DD-PBE0 and HISS are single points at those structures, at 510 eV. DD-PBE0 has 1/ε∞ = 0.274 of exact exchange, by the film's calculated ε∞, and HISS is a double range-separated hybrid. An even number of electrons was relaxed without spin, and then tested for a lower magnetic state in r²SCAN, but in the hybrids only at saddles with a narrow gap. \"HSE06, relaxed\" is no single point, but has each structure converged again in HSE06. At each charge DFT relaxed starting structures about the site, and for a full shell that stayed there a learned potential proposed more. The lowest form at the site was taken, which needn't be the lowest in the cell. Where hops were searched, it then settled, step by step, into any lower minimum that it reaches with its electrons kept, either over less than 0.2 eV or, if that minimum is no hop away, by a way no higher than its lowest hop. Values are for the settled form unless they say otherwise. H was searched throughout one sphere, of radius 3.5 Å about an O, so its forms lie at different places. At +1 it's a hydroxyl. At −1 it was searched as H⁻ on metal, and separately as a hydroxyl beside two electrons that metals trap within 4.2 Å of the H, and a level takes the lower of those in each method unless it says otherwise. That second search mostly began by drawing two metals together as the O between them made way, or by making room for a lone pair on any Sn, Sb or Ge. It had no learned potential, hops or settling, so how fast its form arises is unknown, and charge 0 wasn't started from it. A formation energy has the Fermi level at the conduction edge, counts O from ½O₂ and H from ½H₂ at rest, and has Kumagai and Oba's correction for a charge's images. A level (q/q′) is the Fermi level at which those charges tie. Levels are counted from the same method's conduction edge in the perfect cell, with its atoms at rest, so a negative one is in the gap and a positive one in the band. That edge is at Γ, from a 2×2×2 mesh. Electrons that spread over more than a quarter of the atoms are the band's, and give no value. Atoms' shares and charges, lengths and harmonic wavenumbers are r²SCAN's. A free energy adds the ideal gas and three modes for each atom that comes or goes, and no other change in the film's vibrations or edges. To see whether the glass itself had relaxed, each full shell's form was undone, with any missing O put back in the best of up to 25 holes. A form one hop away wasn't, and may include such a gain. It's the end of one of the lowest few hops, and others may end lower. A metal counts as bonded to O and to H within 2.65 and 2.45 Å for In and 2.15 and 1.95 Å for Si. A bond to O is broken or made if it passes that by 0.15 Å on both sides. Coordinates are in Å from the O, the vacant site, the H or the middle of two H.", "film's_making": "The film is modelled by 6 cubic and periodic cells of 155 atoms, with no surface and no hydrogen of their own. They're fully oxidised (In at +3, Si at +4), so no cation dopes them, and they have no carriers. A learned potential cooled each from a melt, at 30 K/ps from 1,900 to 700 K, at no pressure. Its cations began mixed at random, and cells so small can't show whether they would separate. r²SCAN relaxed the cells to zero pressure, though a cube keeps a shear stress, mostly of 1 to 2 GPa, and aged them: it put a vacancy (neutral, and +2) or a proton at each O, or a hydride beside each metal atom, relaxed, undid that and relaxed again, and kept forms that were over 0.04 eV lower with no O–O or metal–metal bond. A wider search can still find lower ones. A sputtered or ALD film isn't made so, and its structure may differ.", "known_errors": "A random sample of defects was repeated, across some tens of amorphous oxides of In or Sn with various other cations. At the same structures, 34 r²SCAN levels differed in VASP by 0.03 eV, and 70 formation energies by 0.05 (root mean squares; 2 and 4% of the gap). From each method's conduction edge, 136 levels lay on average 0.53 eV higher in r²SCAN than in the RPA with G₀W₀'s edge, and 0.38 higher in HSE06 (20 and 14% of G₀W₀'s gap). DD-PBE0's and HISS's differed from the RPA's by 2 and 4% of it (root mean squares), though their gaps are 19 and 23% wider. None of those was a one-electron level, or that of a hydroxyl's own search. At 16 sites in ten oxides with other cations than In, Ga and Zn, about 50% more starts were added to r²SCAN's search for a hydroxyl at −1. Fourteen kept their energy within 0.05 eV. One came out 0.09 eV higher, and one 0.74 lower, which lowers its level by about a third of r²SCAN's gap. The following tests are of the same methods in amorphous In–Ga–Zn oxides. At 34 sites r²SCAN's search was repeated with twice the effort and another seed. Of their 60 forms, 49 kept their energy within 0.05 eV. Seven came out lower, by up to 0.4 eV (about 30% of r²SCAN's gap), and four higher, by up to 0.75. Forms in five compositions were relaxed again in cells eight times as large, in r²SCAN at the lower cutoff and with no new search. Some bare vacancies then gave their electrons to the band, and fell by 0.4 to 1.5 eV (30% of r²SCAN's gap or more), so the small cell can hold forms that a film wouldn't. They were all three neutral ones whose filled level lay within 0.3 eV of the conduction edge, three of 13 from there to 0.7, and seven of nine at +1 within 0.6, but none of 13 deeper forms. With electrons kept at the defect, 39 levels moved by 0.05 eV (root mean square; 4% of that gap), and 81 formation energies by 0.06, but 20 others, in which more than five atoms move over 0.5 Å, by 0.18 (15%). Those tests were made before the hydroxyl was searched at −1. With about twice the starts its energy stayed within 0.05 eV at 17 of 24 sites, fell at six, by up to 0.3 eV (about 25% of r²SCAN's gap), and rose at one, by 0.4. A site then also starts from the whole cell's other minima, which lowered about one in eight, by a median of 0.3 eV and up to 1.2. Others may be missed by as much. In cells eight times as large, 20 forms with two electrons trapped beside one H were relaxed again too. Five of the nine whose filled level lay over r²SCAN's conduction edge or within 0.3 eV of it gave them to the band, but none of 11 deeper ones. With their electrons kept, their levels moved by 0.05 eV (root mean square; 3% of r²SCAN's gap). With the hydroxyl, 13 r²SCAN levels differed in VASP by 0.02 eV (2% of the gap), and 11 lay on average 0.57 eV over the RPA's, HSE06's 0.36 over, DD-PBE0's 0.04 under and HISS's 0.06 over (19, 12, 1 and 2% of G₀W₀'s gap). The correction for images puts its whole charge at the H, which by a model of two point charges lowers its level by about 0.02 eV.", "lab_check": "Nothing that this method gives for defects in this film has been checked against measurements. Against six measured amorphous oxides with Sn or Mg, HSE06's gaps were on average 31% too narrow, and HISS's and DD-PBE0's 12 and 15% off (root mean squares). What follows is of the same method in oxides of In, Ga and Zn alone. We found no measured thermodynamic level or formation energy of this defect in an amorphous film, so those and their trends with composition are unchecked. r²SCAN and HSE06 make H a shallow donor in crystalline ZnO, In₂O₃ and β-Ga₂O₃, as H or muonium is observed to be, while DD-PBE0 and HISS put its (+1/−1) level 0.3 eV under β-Ga₂O₃'s conduction edge. In dense amorphous InGaZnO₄ each method makes the lowest H⁺ stabler than the lowest H⁻ up to the conduction edge, in all eight cells, and in HSE06 no neutral atom was stable at any of 58 sites, as measured carriers and muons imply. A hydroxyl beside two trapped electrons, which was searched after that check, is stabler than the cell's lowest H⁺ at the edge in one of them in DD-PBE0 and HISS, and in none in r²SCAN or HSE06. With no bar set, H⁻'s filled level there (at the 50 or so sites where it stood out from the valence band) was on average 27% shallower in HSE06 than a measured state that grows with H but may be OH's, and 3 to 6% deeper in HISS and DD-PBE0. Five of hydrogen's harmonic wavenumbers in crystalline ZnO and In₂O₃ were 5.3% from measured ones in r²SCAN (root mean square, with the stretches' anharmonicity taken out), which just misses our bar of 5%. HSE06's gap of amorphous InGaZnO₄ is 21% under measured ones, and DD-PBE0's and HISS's are 8 to 9% over.", "cell": {"atoms": "In50 Si10 O95", "side_Å": 12.71, "film's_density_g/cm³": 6.14}, "site": "cell 2, site 64, an O that was chosen at random, apart from its cell's others", "cell's_gap_eV": {"r²SCAN": 1.44, "HSE06": 2.38, "DD-PBE0": 3.3, "HISS": 3.27, "HSE06, relaxed": 2.4}, "calculated_static_permittivity_in_the_correction": 13.7, "charges": [{"charge": "+1", "starting_structures": "59, of which 11 went to another place or bonding", "hydrogen_is": "a hydroxyl", "hydrogen": [{"nearest_O_Å": 0.979, "next_O_Å": 1.88, "between_those_O_Å": 2.83, "nearest_O's_metals": "In at 2.12 Å (6 O), In at 2.26 Å (6 O), In at 2.52 Å (6 O)", "Bader_charge_e": 0.59}], "from_the_chosen_site_Å": 2.6, "film's_change": {"furthest_move": "O by 0.55 Å", "move_over_0.5_Å": "1 O", "bonds_broken": "1 In–O", "bonds_made": "1 In–O"}, "atoms_within_3.5_Å_xyz": "H 0.00 0.00 0.00; O 0.37 -0.67 0.61; O -0.24 1.16 -1.46; In 2.46 -0.33 0.48; In -2.18 1.29 -0.56; O -2.43 -0.93 -0.21; In -1.18 -2.29 0.92; O 2.30 0.39 -1.57; In 1.40 2.42 -0.94; In 0.72 -0.16 -2.95; O 2.24 1.84 0.93; O -1.51 -0.81 2.54; O -0.59 2.61 1.72; In 0.52 -0.97 3.10; O 2.43 -2.37 -0.01", "H's_wavenumbers_cm⁻¹": [3432, 1039, 692], "formation_energy_eV": {"r²SCAN": -1.08, "HSE06": -0.99, "DD-PBE0": -0.62, "HISS": -0.72, "HSE06, relaxed": -0.95}, "of_which_the_images'_correction_in_r²SCAN_eV": 0.12, "to_add_for_a_free_energy_eV": {"for its H, against 0.05 bar of H₂": {"100 °C": 0.44, "250 °C": 0.56}}}, {"charge": "0", "searched_without": "any start from the hydroxyl beside trapped electrons, which with one electron may be a form too, and the lowest", "starting_structures": "2, of which 2 gave electrons to the conduction band", "no_form": "r²SCAN found none here, and the hybrids weren't tried."}, {"charge": "−1", "searched_as": "H⁻ on metal", "starting_structures": "45, of which 17 gave electrons to the conduction band and 2 went to another place or bonding", "hydrogen_is": "H on metal", "hydrogen": [{"nearest_O_Å": 2.274, "its_metals": "In at 1.70 Å (3 O)", "Bader_charge_e": -0.26}], "from_the_chosen_site_Å": 2.3, "film's_change": {"furthest_move": "O by 0.63 Å", "move_over_0.5_Å": "1 O", "bonds_made": "2 In–O"}, "atoms_within_3.5_Å_xyz": "H 0.00 0.00 0.00; In -0.64 0.50 -1.49; O 1.55 -1.65 0.22; O 0.46 2.01 1.38; In -0.60 0.46 2.42; O -0.46 -1.72 1.94; O -1.39 -2.12 -0.83; O -2.45 0.24 1.42; O 1.10 0.66 -2.74; O -1.19 2.50 -1.23; In 0.08 -3.17 0.25; In -2.77 -1.70 0.72; In 1.65 -1.85 2.37; O 3.31 1.05 0.25", "H's_wavenumbers_cm⁻¹": [1857, 582, 423], "highest_filled_Kohn–Sham_level_with_over_8%_on_H,_where_near_or_over_the_valence_edge_eV": {"r²SCAN": -0.7, "HSE06": -1.5, "DD-PBE0": -2.39, "HISS": -2.26, "HSE06, relaxed": -1.68}, "formation_energy_eV": {"r²SCAN": 1.47, "HSE06": 1.17, "DD-PBE0": 0.75, "HISS": 0.68, "HSE06, relaxed": 1.11}, "of_which_the_images'_correction_in_r²SCAN_eV": 0.09, "a_lower_form_one_hop_away": {"hop": "from H on metal to a hydroxyl", "barrier_in_r²SCAN_eV": 0.3, "formation_energy_eV": {"r²SCAN": 1.04, "HSE06": 0.91, "DD-PBE0": 0.62, "HISS": 0.86, "HSE06, relaxed": 0.81}}, "to_add_for_a_free_energy_eV": {"for its H, against 0.05 bar of H₂": {"100 °C": 0.29, "250 °C": 0.4}}}, {"charge": "−1", "searched_as": "a hydroxyl beside two trapped electrons", "starting_structures": "88, of which 55 gave electrons to the conduction band, 7 went to another place or bonding and 8 trapped their charge elsewhere in the film", "hydrogen_is": "a hydroxyl", "hydrogen": [{"nearest_O_Å": 1.021, "next_O_Å": 1.54, "between_those_O_Å": 2.52, "nearest_O's_metals": "In at 2.16 Å (6 O), In at 2.19 Å (6 O), In at 2.29 Å (3 O)", "Bader_charge_e": 0.62}], "trapped_electrons": {"of_the_highest_filled_level": "In with 3 O has 37% (and gains 0.98 e)"}, "from_the_chosen_site_Å": 3.17, "film's_change": {"furthest_move": "In by 0.85 Å", "move_over_0.5_Å": "1 In and 2 O", "bonds_broken": "3 In–O", "bonds_made": "1 In–O"}, "atoms_within_3.5_Å_xyz": "H 0.00 0.00 0.00; O -0.58 -0.48 0.69; O 0.95 0.23 -1.19; In 1.22 -1.89 0.60; In -2.55 0.08 -0.09; O -1.70 1.64 -1.28; In 0.99 2.35 -1.22; In -0.87 0.27 2.69; O 2.32 -0.15 1.70; In -0.44 0.13 -2.89; O -2.05 -0.88 -2.11; O -2.32 1.56 1.61; O 0.46 1.90 2.77; In 2.42 -1.07 -2.15", "H's_wavenumbers_cm⁻¹": [2637, 1276, 970], "trapped_electrons'_Kohn–Sham_level_eV": {"r²SCAN": -0.3, "HSE06": -0.78, "DD-PBE0": -1.59, "HISS": -1.22, "HSE06, relaxed": -0.89}, "formation_energy_eV": {"r²SCAN": 0.86, "HSE06": 0.62, "DD-PBE0": 0.24, "HISS": 0.38, "HSE06, relaxed": 0.58}, "of_which_the_images'_correction_in_r²SCAN_eV": 0.09, "to_add_for_a_free_energy_eV": {"for its H, against 0.05 bar of H₂": {"100 °C": 0.42}}, "relaxed_at_+1,_in_r²SCAN_at_the_lower_cutoff": {"over_the_form_given_at_+1_eV": 1.16, "film's_furthest_atom_from_its_first_place_Å": 0.62}}], "level_(+1/−1)_from_the_conduction_edge_eV": {"r²SCAN": 0.97, "HSE06": 0.81, "DD-PBE0": 0.43, "HISS": 0.55, "HSE06, relaxed": 0.76}, "that_level_with_each_form_at_−1_eV": {"searched as H⁻ on metal": {"r²SCAN": 1.27, "HSE06": 1.08, "DD-PBE0": 0.68, "HISS": 0.7, "HSE06, relaxed": 1.03}, "searched as a hydroxyl beside two trapped electrons": {"r²SCAN": 0.97, "HSE06": 0.81, "DD-PBE0": 0.43, "HISS": 0.55, "HSE06, relaxed": 0.76}}, "that_level_with_the_lower_forms_one_hop_away_eV": {"r²SCAN": 0.97, "HSE06": 0.81, "DD-PBE0": 0.43, "HISS": 0.55, "HSE06, relaxed": 0.76}, "stable_charge_at_the_conduction_edge,_before_any_hop": {"r²SCAN": "+1", "HSE06": "+1", "DD-PBE0": "+1", "HISS": "+1", "HSE06, relaxed": "+1"}, "those_methods_agree_on_it": true, "notes": ["In the first form at −1, r²SCAN's search found a way under 0.2 eV high on which it gives electrons to the conduction band."], "note_on_the_runs": "A run of rough relaxations has up to four, with the time of all and the steps of the longest.", "run_times": ["rough r²SCAN relaxations of a search, in our DFT code, 58 runs (155 to 156 atoms): 65 to 2,145 s each on 4 vCPUs (AMD EPYC, Intel Xeon).", "relaxations with a learned potential, and not DFT, 2 runs (156 atoms): 6 to 7 s each on one shared H100.", "r²SCAN relaxation and single point, in our DFT code, 5 runs (155 to 156 atoms): 164 to 979 s each on 8 vCPUs (AMD EPYC, Intel Xeon).", "single points in HSE06, DD-PBE0, HISS, with the search for lower states, in our DFT code, 4 runs (155 to 156 atoms): 37 to 61 s each on one H100.", "HSE06 relaxation and single point, in our DFT code, 4 runs (155 to 156 atoms): 23 to 38 s each on one H100.", "r²SCAN force constants by finite differences, in our DFT code, 3 runs (156 atoms): 137 to 475 s each on 8 vCPUs (AMD EPYC, Intel Xeon).", "the molecule H₂ in each method, in our DFT code (2 atoms): 158 s on 8 vCPUs (AMD EPYC).", "single points in r²SCAN, HSE06, DD-PBE0, HISS, with the search for lower states, in our DFT code (155 atoms): 157 s on one H100.", "single points in HSE06, with the search for lower states, in our DFT code (155 atoms): 50 s on one H100."]}